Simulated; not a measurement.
{"formula": "TmSb", "space_group": "Pm-3m", "property": "relaxed structure and formation energy", "method": {"name": "r²SCAN+rVV10", "program": "our DFT code"}, "notes": ["A learned potential took the relaxation's first steps, and DFT finished it. No distortion of lower symmetry was looked for, except any that an order of spins or orbitals brings, so the crystal may be unstable against one.", "The values with spin–orbit coupling rest on a further run, with no atom moved. All the others leave it out. The coupling's change in the states at the Fermi level is from a coarse mesh of k-points, which in our tests left it up to 0.06 per eV per atom off.", "The hull is built from a list of measured and predicted phases of these elements, in the same method. Most of those were relaxed by a learned potential and then loosely by DFT, which in a few left the potential's cell as it was.", "The states at the Fermi level are averaged over about 0.1 eV.", "Tm is calculated as trivalent, with its 4f electrons held in the core, so their moment and levels are left out. Its PAW file is pslibrary's, regenerated with an added f projector that was set by agreement with VASP.", "Its values with spin–orbit coupling are our DFT code's without it, plus the changes that VASP finds in r²SCAN, since our DFT code can't add it with our PAW files that hold 4f electrons in the core."], "structure": {"cell": {"a": 3.726}, "sites": [["Tm", "1a", 0, 0, 0], ["Sb", "1b", 0.5, 0.5, 0.5]], "relaxed_in": "r²SCAN+rVV10", "before_relaxation": {"source": "a calculated one from the Open Quantum Materials Database", "space_group": "Pm-3m", "cell": {"a": 3.757}, "sites": [["Tm", "1a", 0, 0, 0], ["Sb", "1b", 0.5, 0.5, 0.5]]}}, "values": {"formation_energy_eV_per_atom": -0.87, "energy_above_hull_meV_per_atom": 444, "band_gap_eV": 0.0, "states_at_fermi_level_per_eV_per_atom": 0.45, "unenhanced_sommerfeld_coefficient_mJ_per_K2_per_mol_of_atoms": 1.07, "density_g_per_cm3": 9.33, "volume_Å3_per_atom": 25.86, "magnetic_order_without_4f_moments": "none", "formation_energy_with_spin_orbit_eV_per_atom": -0.873, "band_gap_with_spin_orbit_eV": 0.0, "states_at_fermi_level_with_spin_orbit_per_eV_per_atom": 0.39, "dimensions_of_bonding": 3, "is_polar": false, "nearest_neighbours_Å": {"Tm–Sb": 3.23}, "neighbours": {"Tm": "8 Sb at 3.23 Å and 6 Tm at 3.73 Å", "Sb": "8 Tm at 3.23 Å [cube]"}, "shortest_distances_of_other_pairs_Å": {"Sb–Sb": 3.73}, "lowest_mixture_of_other_formulas": [{"formula": "Tm4Sb3", "space_group": "I-43d", "share_of_atoms": 0.7, "formation_energy_eV_per_atom": -1.102, "structure_is_by_analogy": true}, {"formula": "TmSb2", "space_group": "Cmce", "share_of_atoms": 0.3, "formation_energy_eV_per_atom": -0.811, "structure_is_by_analogy": true}], "energy_above_that_mixture_meV_per_atom": 145}, "measured": ["Measured on TmSb (Fm-3m): volume 28.14 Å³/atom (diffraction).", "Measured on TmSb (Fm-3m): volume 29.65 Å³/atom (diffraction)."], "notes_on_the_results": {"notes": ["The formation energy is relative to hcp Tm (with weak ferromagnetic 5d moments in r²SCAN+rVV10; another order or stacking of that metal may lie slightly lower) and rhombohedral Sb.", "The crystal lies 444 meV per atom above another structure of this formula, a measured one (COD 9008752) in space group Fm-3m. That structure has a formation energy of −1.313 eV per atom and 28.1 Å³ per atom, and is listed with 2 atoms in its primitive cell. On its own mesh of k-points, that structure's gap is zero in r²SCAN+rVV10.", "Formation energies here have false steps from one lanthanide to the next. The energy above the hull mostly cancels these steps. These calculations overstate the lanthanides' contraction.", "No lower state came from starting with parallel or opposed spins.", "In r²SCAN+rVV10 the crystal came out without moments, but a metal with much Tm can have a lower state with weak 5d moments, as the element has. Its formation energy, and any height above the hull, would then be slightly too high."], "on_the_method": {"known_error": "On compounds with a large volume per atom in our tests, it missed measured formation enthalpies by 0.06 eV per atom and volumes by 1.7% on average. Its competing phases and elements may have used any of our builds. Put on one zero, their energies agreed within 0.13 meV per atom in nine of ten, but about one magnetic run in fifty ended in another state."}}, "run_times": {"relaxation_and_ground_state": ["The learned potential PET-OMat, first guess at the structure, which DFT may not use (2 atoms): 6 s on 4 vCPUs (AMD EPYC).", "Our DFT code, r²SCAN+rVV10 single point, 9 runs: from 5 s (2 atoms, 256 k-points, spin-polarised) to 9 s (4 atoms, 512 k-points, spin-polarised, light settings) on 4 vCPUs (AMD EPYC), summing to 58 s.", "Our DFT code, r²SCAN+rVV10 relaxation, 2 runs (2 atoms, 4 steps): 10 s (13×13×13 k-mesh) and 13 s (4,394 k-points) on 4 vCPUs (AMD EPYC).", "Our DFT code, r²SCAN+rVV10 single point with band energies (2 atoms, 864 k-points, bands at 146 k-points): 6 s on 4 vCPUs (AMD EPYC)."]}}